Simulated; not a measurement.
{"formula": "SrCdCl4", "space_group": "I4_1/a", "property": "Bader charges", "method": {"name": "r²SCAN+rVV10, with Bader's analysis of the density", "program": "our DFT code", "known_error": "In our tests on over 100 crystals, our DFT code's and VASP's mean charges of an element differed by 0.01 e in the median, and by about 0.3 e at most, in perchlorates, where our DFT code's match a calculation with all the electrons."}, "notes": ["A Bader charge is not an oxidation state: in a salt it's usually smaller, and in an alloy it also counts how the atoms share the space.", "Our own script averages the atoms' charges, and gives any maximum of the density on a bond between two like atoms of a non-metal or metalloid to those atoms.", "The remaining notes are on the crystal's structure and ground state.", "The gap of a halide in r²SCAN+rVV10 is typically 25 to 35% too narrow, by our tests."], "structure": {"origin_choice": 2, "cell": {"a": 6.714, "c": 14.202}, "sites": [["Sr", "4a", 0, 0.25, 0.125], ["Cd", "4b", 0, 0.25, 0.625], ["Cl", "16f", 0.1811, 0.0123, 0.2847]], "relaxed_in": "r²SCAN+rVV10", "starting_structure": "a calculated one, made by putting other elements into a structure from the Materials Project or the Crystallography Open Database and relaxing it with the learned potential PET-OMat"}, "values": {"mean_charges_e": {"Sr": 1.65, "Cd": 1.22, "Cl": -0.72}, "mean_basin_volumes_Å3": {"Sr": 18.3, "Cd": 17.7, "Cl": 30.8}}, "ground_state": {"method": "r²SCAN+rVV10", "program": "our DFT code", "energy_above_hull_meV_per_atom": 22, "magnetic_order": "none"}, "run_times": {"this_property": ["Our DFT code, r²SCAN+rVV10 single point with Bader charges (12 atoms, 128 k-points): 39 s on 4 vCPUs (Intel Xeon)."]}}